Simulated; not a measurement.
{"formula": "LaIrIn5", "space_group": "P4/mmm", "property": "electric field gradients and quadrupole couplings", "method": {"name": "r²SCAN", "program": "dft", "known_error": "In our tests on 74 crystals, 83 quadrupole couplings of various elements lay typically 10% from the measured ones, and within 25% four times in five, though small ones can be far off."}, "notes": ["Spin–orbit coupling is left out, which can move the gradients at and beside Ir and In. In our tests it moved some heavy elements' by next to nothing, and Bi's in Bi₂Se₃ by over half."], "caution": "Some of these results are doubtful; see the notes after them.", "structure": {"cell": {"a": 4.716, "c": 7.621}, "sites": [["La", "1a", 0, 0, 0], ["Ir", "1b", 0, 0, 0.5], ["In", "1c", 0.5, 0.5, 0], ["In", "4i", 0, 0.5, 0.3076]], "relaxed_in": "r²SCAN", "starting_structure": "a calculated one from the Materials Project"}, "values": {"sites": null}, "ground_state": {"method": "r²SCAN", "program": "dft", "energy_above_hull_meV_per_atom": 0, "magnetic_order": "none"}, "notes_on_the_results": {"notes": ["The gradients are for atoms at rest. Vzz is the tensor's principal value of largest size, in 10²¹ V/m², and η its asymmetry. C_Q is the size of eQVzz/h, for ¹⁹¹Ir, which has spin 3/2 and Q = +816 mb (Stone, IAEA, INDC(NDS)-0833, 2021). A site's number counts its element's sites in the structure's order. None is given as a value, since a gradient at Ir didn't settle.", "The gradient at Ir didn't settle, since its Vzz of about +0.34 changes by 0.33 on a coarser mesh of k-points.", "Vzz at other sites: La +0.27, In1 +7.61, In2 +23.7.", "At another element's site that isn't called unsure, a coarser mesh of k-points may change the gradient by up to a quarter, or by 0.04 × 10²¹ V/m² where it is small."]}, "run_times": {"this_property": ["r²SCAN single point with electric field gradients (7 atoms, 2,268 k-points, 800 eV cutoff): 25 s on 16 vCPUs (AMD EPYC).", "r²SCAN single point with electric field gradients (7 atoms, 1,210 k-points, 800 eV cutoff): 1.9 min on 4 vCPUs (AMD EPYC).", "Together these used 14 vCPU-minutes."]}}